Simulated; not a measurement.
{"formula": "Tm4Si2O7S3", "space_group": "I4_1/amd", "property": "refractive index and optical absorption", "method": {"name": "r²SCAN by independent particles, moved to HSE06's gap, without excitons, local fields, phonons or spin–orbit coupling", "program": "our DFT code", "known_error": "We have no test with 4f electrons held in the core, and in our tests on 54 other crystals with direct gaps over 1.2 eV, it missed the refractive index measured below the gap by 3% on average."}, "notes": ["The 4f electrons of Tm are held in the core, so every transition from or to them is missing, and the real crystal can absorb light below these onsets.", "The onsets share the error of HSE06's gap. In our tests on six semiconductors with 4f electrons in the core, HSE06's gap was narrower than the measured one, mostly an edge of absorption, by 0.35 eV on average and by up to 0.6.", "The remaining notes are on the crystal's structure and ground state.", "Tm is calculated as trivalent, with its 4f electrons held in the core, so their moment and levels are left out. Its PAW file is pslibrary's, regenerated with an added f projector that was set by agreement with VASP.", "Tm's empty 4f level may really lie below the conduction band, and narrow the gap.", "The gap in r²SCAN is usually too narrow, unless a real 4f level lies inside it."], "values": {"refractive_index_at_long_wavelengths": 2.16, "electronic_permittivity": 4.65, "refractive_index_at_589_nm": 2.22, "refractive_index_at_589_nm_by_polarisation": {"across c": 2.22, "along c": 2.23}, "birefringence_at_long_wavelengths": 0.008, "birefringence_at_589_nm": 0.011, "abbe_number": 24, "onset_of_direct_absorption_at_1_per_μm_eV": 4.01, "onset_above_band_gap_eV": 0.36, "onset_of_direct_absorption_at_10_per_μm_eV": 4.54, "direct_absorption_at_589_nm_per_μm": 0, "efficiency_of_an_ideal_solar_cell_0.5_μm_thick_by_direct_absorption_percent": 0.0}, "structure": {"origin_choice": 2, "cell": {"a": 11.528, "c": 13.398}, "sites": [["Tm", "16g", 0.1725, 0.4225, 0.875], ["Tm", "16h", 0, 0.0137, 0.34], ["Si", "16h", 0, 0.1245, 0.0953], ["O", "8e", 0, 0.25, 0.1494], ["O", "16h", 0, 0.0153, 0.1734], ["O", "32i", 0.1245, 0.1086, 0.0407], ["S", "4a", 0, 0.75, 0.125], ["S", "4b", 0, 0.25, 0.375], ["S", "16f", 0.3545, 0, 0]], "relaxed_in": "r²SCAN", "starting_structure": "a measured one from the Crystallography Open Database"}, "ground_state": {"method": "r²SCAN", "program": "our DFT code", "energy_above_hull_meV_per_atom": 16, "magnetic_order_without_4f_moments": "none"}, "notes_on_the_results": {"notes": ["Every transition is moved up by 0.55 eV, which makes the least direct gap 3.65 eV, as in HSE06. That is also its band gap.", "The transition across r²SCAN's least direct gap, at Γ, is forbidden or nearly so: its Kane energy 2|p|²/m is under 0.01 eV. The first transition at that point whose mean Kane energy is 1 eV or more lies 0.94 eV higher.", "Direct absorption that is under 1 per μm, but can still matter in a thick piece, begins at the least direct gap of 3.65 eV.", "Some polarisation reaches 1 per μm at 3.92 eV, and at 4.21 eV all of them do, a spread of 0.29 eV. By axis, it is first reached at 4.21 eV across c and 3.92 eV along c.", "Up to 11 eV, the mean ε₂, smoothed by 0.1 eV, has a peak of 6.2 at 6.6 eV."]}, "run_times": {"this_property": ["Our DFT code, HSE06 single point with band energies (64 atoms, 2×2×2 k-mesh, bands at 1 k-point): 4.8 min on 32 vCPUs (AMD EPYC).", "Our DFT code, r²SCAN single point with independent-particle optics (64 atoms, 3×3×3 k-mesh, 494 bands, k·p interpolation between the k-points): 2.1 min on 16 vCPUs (AMD EPYC).", "Our DFT code, r²SCAN single point with independent-particle optics (64 atoms, 3×3×3 k-mesh, 1 k-point for the optics, 179 empty bands): 33 s on 16 vCPUs (AMD EPYC).", "Together these used 3.3 vCPU-hours."]}}